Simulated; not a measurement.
{"formula": "Cs2Hg3S4", "space_group": "Ibam", "property": "electronic permittivity and Born charges", "method": {"name": "HSE06 perturbation theory, with the ions held, on the structure from r²SCAN+rVV10", "program": "dft", "known_error": "In our tests of HSE06 on 19 crystals without moments, the electronic permittivity was typically 2% from the measured one, and at worst 35% too low."}, "notes": ["Those differ slightly, which adds to the error of any difference between the runs, and can by itself fail a check.", "The indices and the reflectance, at normal incidence, hold well below the gap and above the vibrations, and the polarisability is by Clausius and Mossotti's relation. A single permittivity is a mean over directions, and the single index and the reflectance follow from the mean electronic permittivity. The principal indices are listed lowest first, and the birefringence is their spread.", "Tensors have x along a and y in the plane of a and b, and a Born tensor is that of the atom at its site's listed position, with a row for each direction of the field. An element's sites are numbered in the structure's order.", "The structure's stability wasn't tested in HSE06.", "The values leave out spin–orbit coupling.", "The remaining notes are on the crystal's structure and ground state.", "The gap in r²SCAN+rVV10 is typically 20 to 30% too narrow, by our tests."], "caution": "Some of these results are doubtful; see the notes after them.", "values": {"electronic_permittivity": 4.82, "refractive_index": 2.19, "principal_refractive_indices": [2.078, 2.187, 2.314], "birefringence": 0.236, "reflectance_below_the_gap": 0.14, "electronic_polarisability_Å3_per_formula_unit": 34.9, "electronic_permittivity_tensor": [[5.35, 0, 0], [0, 4.78, 0], [0, 0, 4.32]], "born_charges_e": [{"site": "Cs", "mean": 1.47, "tensor": [[1.28, -0.01, 0], [0, 1.34, 0], [0, 0, 1.78]]}, {"site": "Hg1", "mean": 2.24, "tensor": [[2.67, 0, 0], [0, 2.64, 0], [0, 0, 1.41]]}, {"site": "Hg2", "mean": 1.57, "tensor": [[2.14, 0, 0.92], [0, 1.63, 0], [0.54, 0, 0.93]]}, {"site": "S", "mean": -2.08, "tensor": [[-2.38, -0.26, -0.01], [-0.3, -2.15, -0.02], [-0.05, 0.07, -1.71]]}]}, "structure": {"cell": {"a": 6.252, "b": 11.627, "c": 14.379}, "sites": [["Cs", "8j", 0.2407, 0.3799, 0], ["Hg", "4a", 0, 0, 0.25], ["Hg", "8g", 0, 0.3431, 0.25], ["S", "16k", 0.2215, 0.1326, 0.1414]], "relaxed_in": "r²SCAN+rVV10", "starting_structure": "a measured one from the Crystallography Open Database"}, "ground_state": {"method": "r²SCAN+rVV10", "program": "dft", "energy_above_hull_meV_per_atom": 0, "magnetic_order": "none"}, "notes_on_the_results": {"notes": ["The field's k-mesh was a little too coarse. So HSE06's response is corrected by two thirds of the change that r²SCAN shows from that mesh to a converged one, since HSE06's electronic permittivity changed by about that share in our tests. Uncorrected, the mean electronic permittivity is 4.76."]}, "run_times": {"this_property": ["HSE06 single point (18 atoms, 16 k-points): 25 s on 16 vCPUs (AMD EPYC).", "HSE06 DFPT permittivity and Born charges with their ground state (18 atoms, 16 k-points): 21 min on 32 vCPUs (AMD EPYC).", "r²SCAN DFPT permittivity and Born charges with their ground state (18 atoms, 16 k-points): 2.4 min on 16 vCPUs (AMD EPYC).", "r²SCAN DFPT permittivity and Born charges with their ground state (18 atoms, 45 k-points, further k-points of its own for the field's response): 56 s on 16 vCPUs (Intel Xeon).", "Together these used 12 vCPU-hours."]}}